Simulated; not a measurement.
{"formula": "In8Se", "space_group": "I4/mmm", "property": "Bader charges", "method": {"name": "r²SCAN, with Bader's analysis of the density", "program": "our DFT code", "known_error": "In our tests on over 100 crystals, our DFT code's and VASP's mean charges of an element differed by 0.01 e in the median, and by about 0.3 e at most, in perchlorates, where our DFT code's match a calculation with all the electrons."}, "notes": ["Sites are numbered by element in the order of the structure's list, and are given only where an element's atoms differ by 0.05 e or more.", "A Bader charge is not an oxidation state: in a salt it's usually smaller, and in an alloy it also counts how the atoms share the space.", "Our own script averages the atoms' charges, and gives any maximum of the density on a bond between two like atoms of a non-metal or metalloid to those atoms.", "Electrons between the atoms, as in an electride, count as an atom's unless the density has a maximum there."], "values": {"mean_charges_e": {"In": 0.12, "Se": -0.97}, "charges_of_unlike_sites_e": {"In1": 0.23, "In2": 0.02}, "mean_basin_volumes_Å3": {"In": 26.5, "Se": 26.6}}, "structure": {"cell": {"a": 11.672, "c": 3.499}, "sites": [["In", "8h", 0.3472, 0.3472, 0], ["In", "8i", 0.3342, 0, 0], ["Se", "2a", 0, 0, 0]], "relaxed_in": "r²SCAN", "starting_structure": "a calculated one from the Alexandria database"}, "ground_state": {"method": "r²SCAN", "program": "our DFT code", "energy_above_hull_meV_per_atom": 114, "magnetic_order": "none"}, "run_times": {"this_property": ["Our DFT code, r²SCAN single point with Bader charges (9 atoms, 375 k-points): 19 s on 4 vCPUs (AMD EPYC)."]}}